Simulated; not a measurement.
{"formula": "GaP", "space_group": "F-43m", "property": "the elastic constants, and the bulk, shear and Young's moduli", "method": {"name": "small strains, starting from the crystal as relaxed in PBE+D3", "program": "our DFT code", "run_in": "PBE+D3", "as_run": ["Our DFT code strained the relaxed crystal, in PBE+D3."], "in_general": "The cell is strained slightly along each independent direction, its atoms are relaxed, and the elastic constants are read from the stresses, in the ground state's own method and magnetic order. The moduli are Hill's means for a dense polycrystal at 0 K. They say how a perfect crystal gives at first, and nothing of when it yields or breaks. Our DFT code, VASP or ABINIT gives the forces and stresses, and our own scripts fit the constants to them. Outside our DFT code they also relax the atoms, and they correct VASP's stress for its cutoff."}, "notes": ["Our DFT code strained the relaxed crystal, in PBE+D3."], "values": {"bulk_modulus_in_GPa": 84, "shear_modulus_in_GPa": 53, "Young's_modulus_in_GPa": 131}, "structure": {"cell": {"a": 5.446}, "sites": [["Ga", "4a", 0, 0, 0], ["P", "4c", 0.25, 0.25, 0.25]], "relaxed_in": "PBE+D3", "starting_structure": "a measured one from the Crystallography Open Database"}, "notes_on_the_results": {"notes": ["Elastic constants in GPa (atoms relaxed under strains of about 1%): C₁₁ = 133, C₁₂ = 59.3, C₄₄ = 67.7.", "A polycrystal, by Hill's mean: bulk modulus 83.7 GPa, shear modulus 52.9 GPa, Young's modulus 131 GPa, Poisson's ratio 0.24."]}, "run_times": {"this_calculation": ["Our DFT code, PBE+D3 relaxation in a fixed cell for the elastic constants, 2 runs (2 atoms, 432 k-points, 3 steps): 8 to 9 s each on 4 vCPUs (Intel Xeon)."]}}